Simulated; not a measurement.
{"formula": "Rb2TlRuCl6", "space_group": "I4/m", "property": "Bader charges", "method": {"name": "r²SCAN+rVV10, with Bader's analysis of the density", "program": "our DFT code", "known_error": "In our tests on over 100 crystals, our DFT code's and VASP's mean charges of an element differed by 0.01 e in the median, and by about 0.3 e at most, in perchlorates, where our DFT code's match a calculation with all the electrons."}, "notes": ["A Bader charge is not an oxidation state: in a salt it's usually smaller, and in an alloy it also counts how the atoms share the space.", "Our own script averages the atoms' charges, and gives any maximum of the density on a bond between two like atoms of a non-metal or metalloid to those atoms.", "The values leave out spin–orbit coupling.", "The remaining notes are on the crystal's structure and ground state.", "Without a U, the gap in r²SCAN+rVV10 of a compound with moments on an open d shell can be several times too narrow.", "The magnetic orders were compared without spin–orbit coupling, which is strong on Ru, and can change which is lowest.", "r²SCAN+rVV10 can choose the wrong magnetic order, or give one to a crystal that really has none."], "values": {"mean_charges_e": {"Rb": 0.88, "Tl": 0.77, "Ru": 1.21, "Cl": -0.62}, "mean_basin_volumes_Å3": {"Rb": 29.9, "Tl": 28.5, "Ru": 13.5, "Cl": 31.2}}, "structure": {"cell": {"a": 7.296, "c": 10.867}, "sites": [["Rb", "4d", 0, 0.5, 0.25], ["Tl", "2a", 0, 0, 0], ["Ru", "2b", 0, 0, 0.5], ["Cl", "4e", 0, 0, 0.278], ["Cl", "8h", 0.2155, 0.348, 0]], "relaxed_in": "r²SCAN+rVV10", "starting_structure": "a calculated one from the Open Quantum Materials Database"}, "ground_state": {"method": "r²SCAN+rVV10", "program": "our DFT code", "energy_above_hull_meV_per_atom": 41, "magnetic_order": "antiferromagnetic"}, "run_times": {"this_property": ["Our DFT code, r²SCAN+rVV10 single point with Bader charges (20 atoms, 64 k-points, spin-polarised): 19 s on 16 vCPUs (AMD EPYC)."]}}